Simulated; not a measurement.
{"material": "amorphous B₅₁Mg₂₆Si₁₃Ca₁₀ oxide", "family": "silicate glasses and oxynitrides", "design": {"base": "B", "second": "Si", "second_percent": 13, "third": "Mg", "third_percent": 26, "fourth": "Ca", "fourth_percent": 10, "nitrogen": 0}, "nominal_atomic_percent": {"B": 21.38, "Ca": 4.19, "Mg": 10.9, "O": 58.07, "Si": 5.45}, "method": "One cell of this glass, which learned potentials quenched from the melt and DFT then relaxed. One cell's values scatter about the glass's. Springs kept the hot anions from pairing. So fast a quench leaves more disorder than a real glass has, and the composition may really crystallise or unmix. VASP then calculated the cells in r²SCAN+rVV10 at one k-point, without spin. A learned potential proposes how the ions follow a strain or a field, and directions in which it slides are pinned. That can leave one cell's modulus a fifth too high. The moduli are Voigt's averages, an upper bound. Neighbours are counted within 1.32 times the cation's usual distance to its three nearest anions, and their means are over the cations. The mean bond length averages each kind of bond's median. The formation energy is from the elements' crystals and molecules, with no correction. The electrons' responses are plain r²SCAN's. The spectrum is of independent electrons on a finer mesh, with the empty bands raised by HSE06's shift. Tauc's line is fitted where α is 30,000 to 200,000 per cm, and no gap is given where it ends well below the cells' lowest transitions. The index is at 633 nm, from ε∞ in a finite field, with that spectrum's dispersion.", "check_against_measurements": {"summary": "Against measurements on dense films and bulk glasses of oxides and oxynitrides, this method's mean error, and its root-mean-square error in a change, were: density 1% low and 5% (45 cases); Young's modulus 18% low and 21% (29 cases); index 1% high and 3% (34 cases); dielectric constant κ 3% low and 37% (76 cases); Tauc gap 13% low and 23% (31 cases, and 1 with no value). Over amorphous materials of all sorts, they were 1% high and 2% for 50 bond lengths, and 1% high and 13% for 53 coordination numbers. No formation energy or thermal conductivity was compared.", "properties": {"density": {"bar": "met", "least_change_taken_as_resolved": "12%"}, "Young's modulus": {"bar": "missed, with an error in a change of 21% (23% among films), against a bar of 11% and 64% for predicting no change", "least_change_taken_as_resolved": "26%"}, "refractive index": {"bar": "missed, with an error in a change of 4.1% among films, against a bar of 3.5% and 19% for predicting no change", "least_change_taken_as_resolved": "7%"}, "dielectric constant κ": {"bar": "missed, with an error in a change of 37% (45% among films), against a bar of 15% and 90% for predicting no change", "least_change_taken_as_resolved": "57%"}, "Tauc gap": {"bar": "missed, with an error in a change of 23%, against a bar of 9% and 39% for predicting no change", "least_change_taken_as_resolved": "26%"}, "mean bond length": {"bar": "missed, with an error in a change of 2.7% among films, against a bar of 2% and 22% for predicting no change", "least_change_taken_as_resolved": "4%"}, "mean coordination number": {"bar": "missed, with an error in a change of 13% (15% among films), against a bar of 10% and 69% for predicting no change", "least_change_taken_as_resolved": "17%"}}}, "atoms_in_the_cell": {"B": 22, "Ca": 4, "Mg": 11, "O": 60, "Si": 6}, "density_g_per_cm3": 2.567, "youngs_modulus_gpa": 66.554, "mean_coordination": 4.093, "mean_bond_length_angstrom": 1.808, "formation_energy_ev_per_atom": -2.794, "bulk_modulus_gpa": 63.778, "shear_modulus_gpa": 25.094, "failures": [], "structure_from_the_learned_potential": {"cubic_cell_side_angstrom": 10.554, "positions_angstrom": {"B": [[8.04, 0.031, 3.595], [8.735, 6.429, 6.527], [6.146, 8.568, 1.675], [9.932, 9.502, 4.722], [8.067, 8.087, 0.197], [8.39, 6.325, 1.948], [6.786, 5.183, 7.282], [0.652, 5.068, 0.753], [4.349, 3.508, 2.109], [6.101, 2.412, 0.724], [5.592, 4.716, 5.102], [4.103, 7.713, 7.774], [3.199, 6.861, 9.782], [6.495, 7.885, 4.072], [8.952, 7.367, 4.306], [5.088, 1.282, 8.208], [10.466, 4.995, 8.987], [1.994, 8.47, 3.809], [3.441, 1.167, 10.117], [4.734, 1.32, 5.842], [0.077, 0.431, 10.042], [4.039, 5.917, 1.338]], "Ca": [[4.476, 4.309, 8.58], [1.119, 7.194, 6.534], [0.494, 7.935, 0.857], [6.714, 9.399, 6.56]], "Mg": [[0.533, 5.65, 3.776], [8.115, 4.309, 3.317], [3.223, 9.256, 1.429], [5.401, 9.533, 9.842], [3.903, 6.798, 4.034], [10.211, 0.588, 6.863], [5.062, 0.655, 3.129], [7.589, 4.603, 10.091], [1.832, 9.581, 9.073], [3.15, 3.567, 4.873], [2.049, 1.726, 7.801]], "O": [[0.358, 3.731, 0.885], [1.431, 4.613, 5.247], [5.206, 9.507, 1.644], [2.66, 9.45, 4.589], [4.71, 10.45, 5.885], [6.579, 4.308, 4.341], [5.181, 8.326, 8.229], [8.786, 7.362, 1.101], [9.27, 4.55, 9.213], [0.507, 5.038, 7.677], [6.874, 1.259, 0.725], [0.882, 1.795, 2.452], [6.685, 7.848, 2.682], [3.105, 3.156, 2.651], [5.135, 1.964, 6.991], [6.774, 0.195, 3.958], [1.718, 8.729, 2.539], [5.331, 7.964, 4.686], [8.458, 10.41, 2.251], [7.859, 5.199, 1.468], [2.675, 3.494, 7.157], [4.654, 4.752, 1.779], [2.507, 10.463, 7.227], [8.735, 8.639, 9.745], [10.061, 3.962, 3.449], [1.91, 7.19, 4.353], [5.903, 0.334, 8.56], [9.776, 8.418, 3.86], [8.838, 2.426, 1.956], [8.756, 9.991, 7.534], [0.759, 10.062, 0.186], [8.617, 7.394, 7.494], [9.395, 0.926, 10.45], [3.443, 6.636, 8.408], [0.458, 2.415, 6.658], [6.721, 8.346, 0.372], [5.672, 4.842, 6.526], [7.963, 5.338, 6.568], [3.25, 0.488, 2.415], [0.605, 0.801, 8.814], [3.393, 8.117, 6.645], [3.985, 1.815, 8.987], [0.376, 8.408, 8.34], [3.686, 5.811, 10.535], [9.636, 6.616, 5.463], [0.731, 5.571, 9.998], [9.043, 0.021, 4.572], [3.933, 7.008, 2.062], [7.655, 7.807, 4.831], [8.821, 6.321, 3.271], [6.568, 5.314, 8.589], [2.662, 8.003, 10.223], [0.861, 5.878, 1.799], [4.329, 5.038, 4.653], [3.563, 10.39, 10.197], [6.1, 3.318, 10.325], [2.702, 1.993, 0.364], [4.313, 1.934, 4.748], [5.248, 2.457, 1.872], [0.23, 9.53, 5.74]], "Si": [[2.431, 1.751, 1.988], [1.139, 3.885, 6.662], [8.424, 1.05, 1.164], [3.263, 9.663, 6.057], [9.348, 8.674, 8.221], [10.362, 3.002, 2.227]]}}, "structure_relaxed_by_dft": {"cubic_cell_side_angstrom": 10.509, "positions_angstrom": {"B": [[7.999, 0.122, 3.784], [8.815, 6.311, 6.433], [5.953, 8.436, 1.89], [9.91, 9.496, 4.858], [7.726, 8.056, 0.159], [8.353, 6.425, 1.86], [6.79, 5.181, 7.239], [0.642, 5.094, 0.694], [4.396, 3.439, 2.002], [6.121, 2.259, 0.674], [5.557, 4.724, 5.067], [4.139, 7.694, 7.675], [3.252, 6.826, 9.709], [6.494, 7.728, 4.154], [8.978, 7.359, 4.267], [5.134, 1.334, 8.067], [10.389, 4.985, 8.885], [1.94, 8.408, 3.794], [3.604, 1.13, 10.059], [4.653, 1.399, 5.747], [0.167, 0.337, 10.107], [4.086, 5.836, 1.315]], "Ca": [[4.478, 4.302, 8.511], [0.998, 7.286, 6.59], [0.523, 7.909, 0.779], [6.658, 9.528, 6.363]], "Mg": [[0.519, 5.605, 3.763], [8.049, 4.422, 3.237], [3.202, 9.304, 1.409], [5.622, 9.488, 9.562], [3.868, 6.795, 4.041], [10.096, 0.637, 6.947], [4.994, 0.59, 3.202], [7.602, 4.514, 10.028], [1.871, 9.548, 9.041], [3.084, 3.565, 4.566], [1.987, 1.792, 7.928]], "O": [[0.391, 3.744, 0.797], [1.434, 4.457, 5.166], [5.092, 9.397, 2.14], [2.521, 9.439, 4.594], [4.576, 10.48, 5.805], [6.551, 4.317, 4.301], [5.258, 8.299, 8.025], [8.655, 7.5, 0.993], [9.265, 4.388, 9.13], [0.437, 5.103, 7.558], [6.831, 1.05, 0.667], [0.844, 1.811, 2.351], [6.626, 7.626, 2.76], [3.101, 3.167, 2.493], [5.096, 2.051, 6.868], [6.738, 0.296, 4.182], [1.744, 8.62, 2.504], [5.346, 7.86, 4.8], [8.385, 10.432, 2.452], [7.857, 5.277, 1.378], [2.588, 3.569, 7.36], [4.758, 4.671, 1.686], [2.461, 10.486, 7.268], [8.036, 8.525, 9.46], [9.946, 3.943, 3.338], [1.872, 7.14, 4.385], [5.992, 0.388, 8.317], [9.786, 8.468, 3.934], [8.787, 2.411, 1.713], [8.646, 9.936, 7.494], [1.052, 10.101, 0.299], [8.892, 7.268, 7.397], [9.347, 0.477, 0.007], [3.559, 6.595, 8.35], [0.436, 2.415, 6.708], [6.402, 8.294, 0.524], [5.653, 4.896, 6.486], [7.971, 5.281, 6.512], [3.183, 0.514, 2.427], [0.554, 0.796, 8.867], [3.283, 8.154, 6.672], [4.076, 1.801, 8.915], [0.198, 8.47, 8.7], [3.672, 5.752, 10.476], [9.672, 6.477, 5.322], [0.657, 5.632, 9.9], [9.032, 0.081, 4.744], [3.967, 6.9, 2.073], [7.69, 7.75, 4.855], [8.86, 6.4, 3.155], [6.599, 5.3, 8.555], [2.714, 7.983, 10.118], [0.844, 5.877, 1.762], [4.287, 5.021, 4.613], [3.873, 10.335, 10.213], [6.184, 3.175, 10.243], [2.734, 1.923, 0.267], [4.25, 1.991, 4.635], [5.258, 2.349, 1.815], [0.216, 9.46, 5.918]], "Si": [[2.393, 1.742, 1.885], [1.138, 3.879, 6.65], [8.369, 0.921, 1.189], [3.149, 9.686, 6.047], [9.165, 8.631, 8.246], [10.276, 3.007, 2.101]]}}, "run_times": ["melt and quench on the learned potential PET-MAD-S 1.6 (with VASP's single points, to correct its pressure), 6 runs (97 to 103 atoms): 6,260 to 6,596 s each on 4 vCPUs (AMD EPYC).", "r²SCAN+rVV10 relaxation in VASP, 6 runs (97 to 103 atoms): 326 to 1,444 s each on 16 vCPUs (AMD EPYC).", "r²SCAN response to a field in VASP, 4 runs (97 to 103 atoms): 1,024 to 1,287 s each on 16 vCPUs (AMD EPYC).", "r²SCAN+rVV10 force constants in VASP, 4 runs (97 to 103 atoms): 384 to 734 s each on 16 vCPUs (AMD EPYC, Intel Xeon).", "r²SCAN+rVV10 elastic constants in VASP, 6 runs (97 to 103 atoms): 910 to 1,057 s each on 16 vCPUs (AMD EPYC).", "HSE06 levels in VASP, 4 runs (97 to 103 atoms): 72 to 150 s each on 16 vCPUs (AMD EPYC).", "r²SCAN optical spectrum in VASP, 4 runs (97 to 103 atoms): 528 to 670 s each on 16 vCPUs (AMD EPYC).", "r²SCAN response to a field in VASP (again, by damped steps, as the Born charges had missed their sum rule) (100 atoms): 1,325 s on 16 vCPUs (AMD EPYC)."]}